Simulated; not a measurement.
{"formula": "Ca4PrO(BO3)3", "space_group": "Cm", "property": "phonon spectrum", "method": {"name": "harmonic phonons by finite displacements in r²SCAN", "program": "Our DFT code for the forces and phonopy 4.13 for the interpolation, with our own scripts for the force constants and sums", "known_error": "In our tests of r²SCAN, 11 of 136 crystals with a measured structure had an imaginary mode, and in 7 crystals whose lowest mode was at 20i to 73i cm⁻¹, VASP's lay within 9 cm⁻¹ of it."}, "notes": ["The force constants are from frozen waves at 6 distinct wavevectors, on a superlattice that is at least 7 Å across.", "The LO–TO splitting is from Born charges and ε∞ found by perturbation theory in our DFT code with r²SCAN.", "The optical frequencies at Γ are without the shift of the longitudinal modes.", "The zone's boundary is listed only where a wave doubles the cell.", "A negative frequency is an imaginary one.", "Wavevectors q are in the reciprocal axes of the conventional cell. After ≡ comes the shortest equivalent one.", "Our tests of these vibrations against measurement had no crystal with a partly filled 4f shell in the core.", "The remaining notes are on the crystal's structure and ground state.", "Pr is calculated as trivalent, with its 4f electrons held in the core, so their moment and levels are left out. Its PAW file is pslibrary's, regenerated with an added f projector that was set by agreement with VASP.", "Pr's filled 4f level can really lie above the anions' bands, and narrow the gap greatly.", "The gap in r²SCAN is usually too narrow, unless a real 4f level lies inside it."], "caution": "Some of these results are doubtful; see the notes after them.", "values": {"has_imaginary_modes": true, "most_imaginary_frequency_cm-1": -22, "most_imaginary_at": "Γ", "highest_frequency_cm-1": 1357, "optical_frequencies_at_gamma_cm-1": [-22, 100, 102, 110, 118, 130, 138, 150, 165, 174, 196, 205, 224, 231, 238, 244, 247, 250, 266, 268, 276, 289, 293, 293, 294, 294, 309, 314, 326, 328, 391, 401, 463, 588, 594, 596, 607, 612, 626, 737, 750, 751, 932, 933, 943, 1224, 1251, 1259, 1280, 1300, 1344], "highest_longitudinal_frequency_at_gamma_cm-1": 1357, "frequencies_at_zone_boundary_cm-1": {"q = (1/2, 1/2, 0)": [22, 61, 75, 83, 91, 98, 116, 125, 128, 133, 147, 164, 175, 186, 195, 217, 226, 240, 245, 250, 259, 261, 262, 271, 280, 288, 294, 297, 305, 312, 330, 343, 384, 402, 405, 493, 587, 593, 601, 609, 615, 627, 737, 750, 751, 932, 932, 944, 1241, 1249, 1256, 1313, 1345, 1354], "q = (1, 0, 0) ≡ (0, 1, 0)": [35, 56, 61, 73, 75, 112, 112, 125, 126, 142, 146, 155, 186, 193, 208, 217, 223, 241, 250, 255, 261, 264, 265, 268, 284, 285, 298, 299, 305, 307, 307, 341, 392, 402, 431, 466, 587, 597, 600, 608, 610, 629, 737, 751, 752, 932, 933, 943, 1243, 1247, 1258, 1308, 1337, 1357], "q = (1/2, 1/2, 1/2)": [38, 79, 93, 120, 121, 132, 150, 154, 163, 174, 189, 192, 201, 210, 217, 230, 245, 247, 251, 262, 264, 266, 274, 282, 291, 295, 300, 308, 310, 317, 324, 330, 340, 390, 419, 496, 586, 594, 597, 602, 607, 614, 768, 770, 771, 928, 929, 937, 1228, 1239, 1244, 1258, 1274, 1275], "q = (0, 0, 1/2)": [48, 65, 98, 117, 125, 142, 142, 172, 177, 182, 186, 191, 192, 202, 208, 229, 231, 245, 257, 259, 268, 271, 276, 279, 282, 288, 302, 308, 311, 320, 329, 338, 342, 385, 421, 497, 585, 591, 597, 607, 608, 612, 768, 770, 771, 928, 929, 936, 1229, 1236, 1246, 1258, 1269, 1280], "q = (1, 0, 1/2) ≡ (0, 1, 1/2)": [49, 83, 98, 122, 129, 133, 134, 157, 161, 173, 183, 186, 199, 207, 210, 235, 241, 241, 259, 265, 270, 272, 278, 285, 289, 295, 300, 306, 307, 315, 317, 331, 344, 397, 417, 494, 584, 592, 600, 601, 609, 613, 768, 770, 771, 928, 929, 937, 1229, 1233, 1248, 1255, 1271, 1281]}, "dispersion_cm-1": {"(ζ, 0, 0)": {"ζ = 0": [-22, 0, 0, 0, 100, 102, 112, 118, 132, 138, 151, 165, 179, 196, 205, 224, 231, 242, 244, 247, 256, 266, 269, 276, 289, 293, 294, 294, 299, 309, 326, 328, 391, 396, 403, 504, 588, 594, 596, 608, 612, 628, 737, 750, 752, 932, 933, 943, 1246, 1251, 1280, 1299, 1343, 1344], "ζ = 1/2*": [-27, 62, 67, 89, 93, 101, 117, 124, 128, 137, 149, 153, 180, 182, 206, 218, 227, 230, 246, 249, 256, 261, 266, 270, 280, 286, 297, 299, 306, 314, 328, 339, 388, 402, 403, 494, 587, 594, 598, 610, 617, 627, 737, 750, 751, 932, 932, 944, 1244, 1249, 1255, 1312, 1344, 1355], "ζ = 2/3*": [-37, 65, 70, 82, 85, 104, 119, 128, 129, 142, 148, 157, 178, 187, 202, 221, 228, 229, 246, 250, 256, 260, 265, 268, 280, 285, 298, 299, 303, 315, 328, 338, 385, 402, 414, 484, 587, 593, 598, 610, 617, 628, 737, 750, 751, 932, 933, 944, 1244, 1246, 1254, 1312, 1348, 1350], "ζ = 1": [35, 56, 61, 73, 75, 112, 112, 125, 126, 142, 146, 155, 186, 193, 208, 217, 223, 241, 250, 255, 261, 264, 265, 268, 284, 285, 298, 299, 305, 307, 307, 341, 392, 402, 431, 466, 587, 597, 600, 608, 610, 629, 737, 751, 752, 932, 933, 943, 1243, 1247, 1258, 1308, 1337, 1357]}, "(0, ζ, 0)": {"ζ = 0": [-20, 0, 0, 0, 100, 107, 110, 130, 136, 142, 150, 166, 174, 199, 210, 231, 238, 240, 247, 250, 250, 267, 268, 283, 289, 293, 294, 294, 299, 314, 315, 328, 374, 401, 442, 463, 590, 595, 595, 607, 613, 626, 737, 751, 751, 932, 933, 943, 1224, 1259, 1279, 1300, 1334, 1357], "ζ = 1/2*": [30, 34, 42, 69, 81, 92, 115, 123, 132, 138, 155, 163, 181, 199, 205, 229, 231, 241, 245, 250, 259, 262, 270, 276, 284, 288, 295, 297, 303, 307, 313, 338, 382, 402, 437, 465, 589, 593, 600, 606, 612, 627, 737, 751, 752, 932, 933, 943, 1230, 1257, 1266, 1305, 1336, 1357], "ζ = 1": [35, 56, 61, 73, 75, 112, 112, 125, 126, 142, 146, 155, 186, 193, 208, 217, 223, 241, 250, 255, 261, 264, 265, 268, 284, 285, 298, 299, 305, 307, 307, 341, 392, 402, 431, 466, 587, 597, 600, 608, 610, 629, 737, 751, 752, 932, 933, 943, 1243, 1247, 1258, 1308, 1337, 1357]}, "(0, 0, ζ)": {"ζ = 0": [-22, 0, 0, 0, 102, 102, 112, 118, 130, 138, 150, 165, 182, 196, 205, 224, 231, 239, 244, 250, 260, 266, 276, 287, 291, 293, 294, 294, 307, 309, 323, 326, 354, 391, 461, 481, 588, 594, 596, 609, 612, 626, 741, 750, 770, 932, 933, 943, 1224, 1251, 1280, 1281, 1304, 1344], "ζ = 1/6*": [-31, 48, 53, 95, 104, 112, 129, 135, 138, 157, 161, 167, 195, 200, 213, 222, 226, 236, 237, 249, 259, 264, 277, 280, 288, 289, 300, 302, 311, 315, 320, 322, 356, 390, 453, 483, 588, 593, 594, 608, 612, 623, 748, 756, 771, 931, 931, 941, 1224, 1251, 1269, 1271, 1298, 1327], "ζ = 1/4*": [-24, 66, 67, 107, 108, 128, 135, 145, 158, 166, 177, 182, 203, 208, 209, 227, 228, 233, 236, 248, 256, 261, 274, 274, 285, 293, 302, 305, 310, 314, 326, 326, 355, 389, 444, 488, 587, 593, 594, 608, 611, 619, 755, 761, 772, 929, 930, 939, 1224, 1251, 1260, 1261, 1291, 1310], "ζ = 1/2": [48, 65, 98, 117, 125, 142, 142, 172, 177, 182, 186, 191, 192, 202, 208, 229, 231, 245, 257, 259, 268, 271, 276, 279, 282, 288, 302, 308, 311, 320, 329, 338, 342, 385, 421, 497, 585, 591, 597, 607, 608, 612, 768, 770, 771, 928, 929, 936, 1229, 1236, 1246, 1258, 1269, 1280]}}, "density_of_states": {"bin_width_cm-1": 100, "percent_of_modes": [7, 17, 26, 12, 4, 5, 6, 6, 0, 6, 0, 0, 9, 2], "percent_imaginary": 0.5}, "mean_frequency_cm-1": null, "zero_point_energy_meV_per_atom": null, "vibrational_entropy_J_per_K_mol_atoms": null, "isochoric_heat_capacity_J_per_K_mol_atoms": null}, "structure": {"cell": {"a": 8.139, "b": 16.001, "c": 3.617, "beta": 101.4}, "sites": [["Ca", "4b", 0, 0.1139, 0], ["Ca", "4b", 0.1275, 0.3184, 0.336], ["Pr", "2a", 0.3548, 0, 0.6662], ["B", "2a", 0.7399, 0, 0.3753], ["B", "4b", 0.3122, 0.1953, 0.7572], ["O", "2a", 0.1744, 0, 0.0841], ["O", "2a", 0.5671, 0, 0.277], ["O", "4b", 0.1587, 0.8308, 0.5583], ["O", "4b", 0.325, 0.4251, 0.4242], ["O", "4b", 0.3237, 0.27, 0.9473], ["O", "4b", 0.4537, 0.1467, 0.7606]], "relaxed_in": "r²SCAN", "starting_structure": "a measured one from the Crystallography Open Database"}, "ground_state": {"method": "r²SCAN", "program": "our DFT code", "energy_above_hull_meV_per_atom": 0, "magnetic_order_without_4f_moments": "none"}, "notes_on_the_results": {"notes": ["There are imaginary modes at 1 of the 6 wavevectors that were calculated. The lowest calculated mode is 22i cm⁻¹ at Γ. It has 52% of its kinetic energy on O, 24% on Ca and 24% on Pr. O moves furthest. So the crystal would probably distort at 0 K, unless zero-point motion prevents it. Heat can make such a structure stable, which harmonic phonons can't show. The interpolation between the waves goes down to 39i cm⁻¹, which may be its own error.", "The sums over the modes don't count as values, since they need every mode to be real. With every imaginary mode, which is 0.5% of all, taken as a real one of the same size, the sums over the zone give a mean frequency of 458 cm⁻¹, a zero-point energy of 85.2 meV per atom, and at 298 K an entropy of 18.8 and a heat capacity of 17.2 J/(K·mol of atoms). The lowest gap in the spectrum runs from 504 to 583 cm⁻¹.", "The dispersion's lines are in the reciprocal axes of the conventional cell, and run from Γ up to the wave that doubles the primitive cell. A point with * is interpolated, which is least sure for the lowest branches, and can make a real mode imaginary. At ζ = 0 the longitudinal modes have their shift for that direction. On a superlattice under 10 Å across, a low mode with * can be off by half or more, as one was in our test of HfVGe. A mode with * that lies below the lowest calculated one may be the interpolation's own error. Here the interpolation may well make the lowest modes too soft."]}, "run_times": {"this_property": ["Our DFT code, r²SCAN single point, 59 runs (18 atoms, 48 k-points): 18 to 27 s each on 4 vCPUs (AMD EPYC), summing to 20 min.", "Our DFT code, r²SCAN single point, 195 runs (36 atoms, 24 k-points): 10 to 19 s each on 16 vCPUs, summing to 45 min.", "Our DFT code, r²SCAN DFPT permittivity and Born charges with their ground state (18 atoms, 48 k-points): 89 s on 16 vCPUs (AMD EPYC).", "phonopy, phonon spectrum and thermal properties from given force constants (18 atoms): 7 s on 4 vCPUs (AMD EPYC).", "phonopy, phonon density of states from given force constants (18 atoms): 4 s on 4 vCPUs (AMD EPYC).", "phonopy, phonon dispersion from given force constants (18 atoms): 2 s on 4 vCPUs (AMD EPYC).", "Together these used 14 vCPU-hours."]}}